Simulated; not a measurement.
{"formula": "Sr4AgF10", "space_group": "R-3m", "property": "refractive index and optical absorption", "method": {"name": "r²SCAN by independent particles, moved to HSE06's gap, without excitons, local fields, phonons or spin–orbit coupling", "program": "dft"}, "notes": ["The remaining notes are on the crystal's structure and ground state.", "r²SCAN can choose the wrong magnetic order, or give one to a crystal that really has none."], "caution": "Some of these results are doubtful; see the notes after them.", "structure": {"cell": {"a": 4.109, "c": 47.955}, "sites": [["Ag", "3a", 0, 0, 0], ["Sr", "6c", 0, 0, 0.2014], ["Sr", "6c", 0, 0, 0.3954], ["F", "6c", 0, 0, 0.0443], ["F", "6c", 0, 0, 0.1492], ["F", "6c", 0, 0, 0.2538], ["F", "6c", 0, 0, 0.3462], ["F", "6c", 0, 0, 0.4481]], "relaxed_in": "r²SCAN", "starting_structure": "a calculated one from the Alexandria database"}, "values": {"refractive_index_at_589_nm": null, "onset_of_direct_absorption_at_1_per_μm_eV": null}, "ground_state": {"method": "r²SCAN", "program": "dft", "energy_above_hull_meV_per_atom": 47, "magnetic_order": "ferromagnetic", "kind_of_order_is_decided_in_this_method": false}, "notes_on_the_results": {"notes": ["The unshifted direct gap is under 0.15 eV. The dipoles grow as one over that gap, and a shift doesn't shrink them, so the absorption near the edge can be far too high. So none of the figures in these notes is given as a value.", "Optical spectrum by independent particles, in the DFT code with r²SCAN, without excitons, local fields, phonons or spin–orbit coupling. Every transition is moved up by 1.80 eV, which makes the least direct gap 1.94 eV, as in HSE06. That is also its band gap, to within 0.02 eV.", "The transition across r²SCAN's least direct gap, at Γ, is forbidden or nearly so: its Kane energy 2|p|²/m is under 0.01 eV. No transition at that point up to 3.0 eV higher has a mean Kane energy of 1 eV.", "Averaged over polarisations, absorption reaches 1 per μm (10⁴ cm⁻¹) at 1.95 eV, which is 0.01 eV above the band gap of 1.93 eV, and 10 per μm at 3.64 eV. At 589 nm (2.10 eV) it is 3.5 per μm.", "Some polarisation reaches 1 per μm at 1.94 eV, and each has done so by 3.10 eV. But they don't all reach it at once until 3.62 eV, so no spread is given. By axis, it is first reached at 1.94 eV across c and 3.10 eV along c.", "Up to 9 eV, the mean ε₂ has peaks of 0.47 at 2.1 eV, 0.71 at 3.7 eV, 0.48 at 5.1 eV and 0.79 at 6.4 eV.", "With the ions held, the mean permittivity is 2.41 in the static limit, for a long-wave index of 1.55 and a birefringence of 0.005. At 589 nm the mean refractive index is 1.59 (1.60 across c and 1.58 along c), with a birefringence of 0.021. That photon's energy lies above the direct gap, so the index there is the real part of a complex one, and can change fast with the wavelength. The mean index doesn't rise from 656 nm to 486, where it is 1.66 and 1.50, so it has no Abbe number.", "Sunlight (AM1.5G) offers 16.1 mA/cm² above the band gap of 1.93 eV, of which a film 500 nm thick on a mirror, with no reflection at its front, absorbs 12.8. With only the radiative loss of a perfect absorber with that gap, the film's efficiency would be 19.2%.", "The shift exceeds the gap that it corrects, so the strength of the absorption near the edge is uncertain. In a magnet one shift for all transitions is crude, and those within an ion's own shell, which colour many such crystals, are missing.", "The remaining notes are on the crystal's structure and ground state.", "The magnetic order is undecided, since the lowest states are too close to rank with confidence.", "Without a U, the gap in r²SCAN of a compound with moments on an open d shell can be several times too narrow."], "on_the_method": {"known_error": "Our tests don't cover a spectrum that fails its checks."}}, "run_times": {"this_property": ["HSE06 single point with band energies (15 atoms, 49 k-points, bands at 4 k-points, spin-polarised): 43 s on 16 vCPUs (AMD EPYC).", "r²SCAN single point with independent-particle optics, 2 runs (15 atoms, 512 k-points, spin-polarised): 30 s (1 k-point for the optics, 38 empty bands) and 6.8 min (69 empty bands) on 16 vCPUs (AMD EPYC).", "Together these used 2.1 vCPU-hours."]}}